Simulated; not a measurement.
{"material": "P4/mmm CuAu(001) on Ia-3 AgSbF₆(100)", "family": "metals on semiconductors and insulators", "design": {"substrate": "AgSbF6", "film": "CuAu", "fit": 1}, "method": "One abrupt interface between two stoichiometric slabs in vacuum, at 0 K, with the film strained to the substrate. Indices are on the axes of each space group's standard setting. Each crystal was relaxed beforehand in r²SCAN+rVV10 in VASP. The learned potential PET-MAD ranked its faces and endings, and with D3 chose the arrangement, and but for magnetic metals and some other magnets set the film's thinning and inner displacements and each slab's far face, which DFT holds as they are. r²SCAN+rVV10 in our DFT code (PAW, 480 eV, dipole correction) relaxed up to 6 Å on each side of the interface, and the same atoms of each slab alone, for up to three pairs of endings. The values are those of the pair with the highest work of separation less the cost of its two cuts, which is the potential's less what the bare slabs gain in DFT. Band edges are those of the unstrained bulk crystals in HSE06, plus any spin–orbit shift from r²SCAN in VASP, lined up by the atoms' potentials in each slab's middle, and followed to the interface along any field there.", "check_against_measurements": {"summary": "The barriers were compared with published measurements on 249 pairs, whatever face was measured and with a pair's two barriers related by its measured gap, and were 0.45 eV off for electrons and 0.53 for holes (root mean square), with the largest misses on wide gaps. Their differences between two substrates under one metal beat predicting none, though for electrons only narrowly without the gaps of over 5 eV, but those between two metals on one substrate didn't: they were 0.44 eV off against 0.38, though 70% of those measured at 0.2 eV or more had the right sign. The works were compared with those of 62 pairs, mostly from liquid drops on ceramics or glass and then raised by 28% (the median by which the solid metals' calculated surface energies exceed their liquids' measured surface tensions), and were 0.76 J/m² too high on average, most of all on nitrides, SiC and diamond, and their differences were worse than predicting none (1.04 against 0.54 J/m²). The dipole is unchecked. Where two metals' barriers were calculated to differ by 0.65 eV or more, the measured difference was typically a third of that, so a ranking of metals is the calculation's, and may not hold in real contacts. The 25 electron barriers that were calculated at 0.6 eV or less, with 1.5 eV or more for holes, were 0.5 eV too low on average. About a fifth of the library was added after this comparison: most of its magnets, ordered alloys and semimetals, every crystal of over 24 atoms, and those with Pr, Nd or a noble gas. Eleven electron barriers with those metals, seven of them Cr's, were then 0.77 eV off, or 0.43 without Cr on BN, which was 2.2 eV too low. Three more were stopped unfinished.", "properties": {"electron barrier": {"bar": "missed, with an error in a change of substrate of 0.63 eV, against a bar of 0.40 and 1.31 for predicting no change", "least_change_taken_as_resolved": "0.65 eV"}, "hole barrier": {"bar": "missed, with an error in a change of substrate of 0.80 eV, against a bar of 0.40 and 1.71 for predicting no change", "least_change_taken_as_resolved": "0.8 eV"}}, "failed": {"a barrier's change between two metals on one substrate": "an error of 0.44 eV, against a bar of 0.40 and 0.38 for predicting no change", "work of separation": "an error in a change of 1.04 J/m², against a bar of 0.45 and 0.54 for predicting no change"}}, "warnings": ["Only those faces of AgSbF₆ that have small cells were tried, so it may have one of lower energy.", "Nothing tests how far the two crystals would react in time, or whether this interface could be grown. Other faces, endings or oxygen contents can give very different values."], "caution": "Some of these results are doubtful; see the notes after them.", "substrate": {"formula": "AgSbF6", "space_group": "Ia-3", "face": "(100)", "cells_in_the_ending": 1, "outer_planes_before_relaxing": "Ag₂, F₄ at 1.0 Å, F₄ at 1.3 Å, F₄ at 1.8 Å (the cut goes through a plane of Ag₄, and leaves it partly filled, with Ag₂)", "on_the_relaxed_bare_face": "each element's outermost atom lies at a depth of 0.0 Å for F, 0.0 Å for Ag and 1.4 Å for Sb", "hse06_gap_eV": 3.34, "r2scan_rvv10_gap_without_spin_orbit_coupling_eV": 2.0, "spin_orbit_coupling_included": true, "bare_ionisation_energy_eV": 8.31, "bare_electron_affinity_eV": 4.98}, "film": {"formula": "CuAu", "space_group": "P4/mmm", "face": "(001)", "cells_in_the_ending": 1, "outer_planes_before_relaxing": "Cu, Au at 1.7 Å", "on_the_relaxed_bare_face": "each element's outermost atom lies at a depth of 0.0 Å for Cu and 1.4 Å for Au", "note": "The lattice lengths are the unstrained crystal's, and the bare levels the strained film's.", "bare_work_function_eV": 4.17}, "fit": "10 cells of CuAu(001) on 1 of AgSbF₆(100), with [3-10] along [001], in 91.9 Å² and 208 atoms; the film is strained by +4.6% and +4.6% in the plane and −9.7% along its normal", "values": {"electron_barrier_eV": 0.2, "hole_barrier_eV": 3.14, "work_of_separation_J_per_m2": 1.19, "shortest_distance_across_A": 2.13, "interface_dipole_eV": -1.0}, "standard_errors": {"electron_barrier_eV": 0.2, "hole_barrier_eV": 0.2, "interface_dipole_eV": 0.2}, "definitions": {"electron_barrier_eV": "The substrate's conduction edge less the Fermi level.", "hole_barrier_eV": "The Fermi level less the substrate's valence edge.", "work_of_separation_J_per_m2": "The energy to part the interface into two relaxed slabs, with the film still strained.", "shortest_distance_across_A": "The shortest distance between an atom of the substrate and one of the film.", "interface_dipole_eV": "How far joining raises the film's levels against the substrate's, from where a common vacuum level puts them.", "standard_errors": "Rough allowances for tied endings, a field in a slab, charge in r²SCAN's bands or a semimetal's gap on the k-mesh. They aren't statistical, and leave out the method's own error."}, "search": ["the learned potential PET-MAD, with D3's dispersion, relaxed 32 placings of 2 pairs of endings, and has a work of separation of 1.41 J/m² for this one", "AgSbF₆ ends, before relaxing and in one cell of its face, in Ag₂, F₄ at 1.0 Å, F₄ at 1.3 Å, F₄ at 1.8 Å (the cut goes through a plane of Ag₄, and leaves it partly filled, with Ag₂)", "CuAu ends, before relaxing and in one cell of its face, in Cu, Au at 1.7 Å"], "other_endings": ["in the same DFT with CuAu ending in Au, Cu at 1.7 Å, which ranks 0.27 J/m² behind: electron barrier 1.05 eV, hole barrier 2.29 eV, dipole −1.04 eV and work of separation 0.93 J/m², with a bare work function of 4.99 eV for CuAu and Au–Ag nearest across (its joined cell's furthest atom, of Ag, moved 0.94 Å)"], "bonding": "shortest distance across 2.13 Å (Cu–F, the film's atom first); contacts within 1.17 times their covalent radii and 0.7 Å of both atoms' shortest: Cu–F 2.2 per nm² at 2.13–2.18 Å, Cu–Ag 8.7 per nm² at 2.57–2.71 Å, Au–Ag 2.2 per nm² at 2.76–2.85 Å", "structure": {"cell_A": [[9.587, 0.0, 0.0], [0.0, 9.587, 0.0], [0.0, 0.0, 44.8]], "symbols": "Ag Ag F F F F F F F F F F F F Sb Sb Sb Sb F F F F F F F F F F F F Ag Ag Ag Ag F F F F F F F F F F F F Sb Sb Sb Sb F F F F F F F F F F F F Ag Ag Ag Ag F F F F F F F F F F F F Sb Sb Sb Sb F F F F F F F F F F F F Ag Ag Ag Ag F F F F F F F F F F F F Sb Sb Sb Sb F F F F F F F F F F F F Ag Ag Au Cu Au Cu Au Cu Au Cu Au Cu Au Cu Au Cu Au Cu Au Cu Au Cu Au Cu Au Cu Au Cu Au Cu Au Cu Au Cu Au Cu Au Cu Au Cu Au Cu Au Cu Au Cu Au Cu Au Cu Au Cu Au Cu Au Cu Au Cu Au Cu Au Cu Au Cu Au Cu Au Cu Au Cu Au Cu Au Cu Au Cu Au Cu Au Cu Au Cu", "substrate_atoms": 128, "positions_from_the_learned_potential_A": [[7.29, 6.81, 7.35], [7.08, 2.76, 7.32], [8.57, 4.52, 7.29], [3.6, 0.52, 7.36], [5.8, 5.05, 7.27], [1.2, 9.05, 7.37], [0.63, 6.43, 7.77], [9.16, 1.59, 7.59], [5.22, 7.99, 7.57], [4.16, 3.14, 7.77], [1.48, 3.79, 8.1], [3.31, 5.79, 8.1], [8.22, 8.74, 8.0], [6.16, 0.84, 7.99], [0.16, 4.93, 8.78], [4.63, 4.65, 8.78], [0.11, 0.15, 8.71], [4.69, 9.43, 8.71], [8.26, 5.94, 9.48], [6.13, 3.64, 9.46], [1.5, 1.18, 9.48], [3.3, 8.4, 9.48], [9.0, 3.46, 9.75], [0.47, 8.28, 9.89], [4.33, 1.3, 9.89], [5.38, 6.12, 9.74], [1.2, 5.43, 10.29], [5.91, 8.8, 10.05], [3.61, 4.16, 10.3], [8.48, 0.79, 10.05], [2.61, 2.21, 11.34], [2.18, 7.37, 11.34], [7.02, 7.06, 11.29], [7.35, 2.51, 11.29], [3.7, 9.0, 12.2], [8.49, 5.38, 12.2], [1.09, 0.59, 12.2], [5.89, 4.21, 12.2], [5.38, 1.44, 12.54], [4.21, 6.24, 12.54], [0.59, 3.35, 12.54], [9.0, 8.15, 12.54], [6.24, 8.49, 13.05], [8.15, 1.09, 13.05], [3.35, 3.7, 13.05], [1.44, 5.89, 13.05], [4.79, 0.0, 13.64], [0.0, 0.0, 13.64], [4.79, 4.79, 13.64], [0.0, 4.79, 13.64], [3.35, 1.09, 14.23], [1.44, 8.49, 14.23], [6.24, 5.89, 14.23], [8.15, 3.7, 14.23], [4.21, 8.15, 14.73], [5.38, 3.35, 14.73], [9.0, 6.24, 14.73], [0.59, 1.44, 14.73], [5.89, 0.59, 15.08], [1.09, 4.21, 15.08], [8.49, 9.0, 15.08], [3.7, 5.38, 15.08], [7.19, 7.19, 16.03], [7.19, 2.4, 16.03], [2.4, 2.4, 16.03], [2.4, 7.19, 16.03], [8.49, 4.21, 16.99], [3.7, 0.59, 16.99], [5.89, 5.38, 16.99], [1.09, 9.0, 16.99], [0.59, 6.24, 17.34], [9.0, 1.44, 17.34], [5.38, 8.15, 17.34], [4.21, 3.35, 17.34], [1.44, 3.7, 17.84], [3.35, 5.89, 17.84], [8.15, 8.49, 17.84], [6.24, 1.09, 17.84], [0.0, 4.79, 18.43], [4.79, 4.79, 18.43], [0.0, 0.0, 18.43], [4.79, 0.0, 18.43], [8.15, 5.89, 19.02], [6.24, 3.7, 19.02], [1.44, 1.09, 19.02], [3.35, 8.49, 19.02], [9.0, 3.35, 19.53], [0.59, 8.15, 19.53], [4.21, 1.44, 19.53], [5.38, 6.24, 19.53], [1.09, 5.38, 19.87], [5.89, 9.0, 19.87], [3.7, 4.21, 19.87], [8.49, 0.59, 19.87], [2.32, 2.49, 20.74], [2.53, 7.05, 20.69], [7.28, 7.23, 20.68], [7.15, 2.38, 20.68], [3.75, 8.98, 21.59], [8.53, 5.51, 22.23], [0.98, 0.7, 21.82], [6.19, 4.4, 22.12], [5.38, 1.57, 22.02], [4.44, 6.4, 22.23], [0.63, 3.38, 22.3], [8.86, 8.24, 22.13], [6.31, 8.58, 22.56], [8.02, 1.26, 22.7], [3.64, 3.84, 22.89], [1.58, 5.91, 22.7], [4.82, 0.05, 23.0], [9.42, 0.1, 23.2], [5.0, 5.06, 23.43], [0.21, 4.83, 23.45], [3.26, 1.1, 23.49], [1.22, 8.51, 23.81], [6.3, 6.17, 24.34], [8.49, 3.77, 24.39], [4.16, 8.25, 24.14], [5.63, 3.65, 24.61], [9.38, 6.21, 24.74], [0.51, 1.41, 24.43], [5.7, 0.72, 24.57], [1.48, 4.19, 24.75], [8.33, 9.05, 24.69], [3.79, 5.64, 24.81], [3.33, 2.56, 25.36], [2.5, 9.32, 25.53], [0.63, 3.61, 37.53], [1.59, 1.7, 36.01], [0.64, 3.61, 34.41], [1.59, 1.69, 32.87], [0.63, 3.61, 31.32], [1.57, 1.7, 29.75], [0.6, 3.68, 28.21], [1.47, 1.69, 26.88], [1.59, 6.49, 37.53], [2.55, 4.57, 36.01], [1.59, 6.49, 34.41], [2.55, 4.57, 32.87], [1.59, 6.49, 31.32], [2.57, 4.56, 29.76], [1.6, 6.47, 28.26], [2.57, 4.63, 26.77], [2.55, 9.36, 37.53], [3.51, 7.45, 36.01], [2.55, 9.36, 34.41], [3.51, 7.45, 32.87], [2.55, 9.36, 31.32], [3.56, 7.43, 29.76], [2.6, 9.34, 28.29], [3.54, 7.34, 26.81], [7.34, 4.57, 37.53], [8.3, 2.65, 36.01], [7.35, 4.57, 34.41], [8.3, 2.65, 32.87], [7.35, 4.57, 31.32], [8.3, 2.7, 29.78], [7.34, 4.59, 28.15], [8.35, 2.72, 26.63], [8.3, 7.45, 37.53], [9.26, 5.53, 36.01], [8.31, 7.45, 34.41], [9.26, 5.53, 32.87], [8.3, 7.45, 31.32], [9.23, 5.56, 29.77], [8.2, 7.45, 28.2], [9.25, 5.62, 26.73], [9.26, 0.74, 37.53], [0.63, 8.41, 36.01], [9.26, 0.74, 34.41], [0.63, 8.41, 32.87], [9.26, 0.74, 31.32], [0.6, 8.42, 29.75], [9.16, 0.77, 28.23], [0.57, 8.39, 26.91], [4.47, 5.53, 37.53], [5.43, 3.61, 36.01], [4.47, 5.53, 34.41], [5.43, 3.61, 32.87], [4.47, 5.53, 31.32], [5.46, 3.57, 29.76], [4.55, 5.49, 28.22], [5.45, 3.55, 26.71], [5.43, 8.41, 37.53], [6.39, 6.49, 36.01], [5.43, 8.41, 34.41], [6.39, 6.49, 32.87], [5.43, 8.41, 31.32], [6.38, 6.47, 29.8], [5.5, 8.37, 28.13], [6.38, 6.46, 26.55], [6.38, 1.69, 37.53], [7.34, 9.37, 36.01], [6.39, 1.69, 34.41], [7.35, 9.36, 32.87], [6.39, 1.69, 31.32], [7.31, 9.36, 29.8], [6.47, 1.68, 28.16], [7.38, 9.36, 26.57], [3.51, 2.65, 37.53], [4.47, 0.74, 36.01], [3.51, 2.65, 34.41], [4.47, 0.74, 32.87], [3.51, 2.65, 31.32], [4.52, 0.73, 29.74], [3.52, 2.66, 28.22], [4.56, 0.73, 26.77]], "relaxed_positions_A": [[7.29, 6.81, 7.35], [7.08, 2.76, 7.32], [8.57, 4.52, 7.29], [3.6, 0.52, 7.36], [5.8, 5.05, 7.27], [1.2, 9.05, 7.37], [0.63, 6.43, 7.77], [9.16, 1.59, 7.59], [5.22, 7.99, 7.57], [4.16, 3.14, 7.77], [1.48, 3.79, 8.1], [3.31, 5.79, 8.1], [8.22, 8.74, 8.0], [6.16, 0.84, 7.99], [0.16, 4.93, 8.78], [4.63, 4.65, 8.78], [0.11, 0.15, 8.71], [4.69, 9.43, 8.71], [8.26, 5.94, 9.48], [6.13, 3.64, 9.46], [1.5, 1.18, 9.48], [3.3, 8.4, 9.48], [9.0, 3.46, 9.75], [0.47, 8.28, 9.89], [4.33, 1.3, 9.89], [5.38, 6.12, 9.74], [1.2, 5.43, 10.29], [5.91, 8.8, 10.05], [3.61, 4.16, 10.3], [8.48, 0.79, 10.05], [2.61, 2.21, 11.34], [2.18, 7.37, 11.34], [7.02, 7.06, 11.29], [7.35, 2.51, 11.29], [3.7, 9.0, 12.2], [8.49, 5.38, 12.2], [1.09, 0.59, 12.2], [5.89, 4.21, 12.2], [5.38, 1.44, 12.54], [4.21, 6.24, 12.54], [0.59, 3.35, 12.54], [9.0, 8.15, 12.54], [6.24, 8.49, 13.05], [8.15, 1.09, 13.05], [3.35, 3.7, 13.05], [1.44, 5.89, 13.05], [4.79, 0.0, 13.64], [0.0, 0.0, 13.64], [4.79, 4.79, 13.64], [0.0, 4.79, 13.64], [3.35, 1.09, 14.23], [1.44, 8.49, 14.23], [6.24, 5.89, 14.23], [8.15, 3.7, 14.23], [4.21, 8.15, 14.73], [5.38, 3.35, 14.73], [9.0, 6.24, 14.73], [0.59, 1.44, 14.73], [5.89, 0.59, 15.08], [1.09, 4.21, 15.08], [8.49, 9.0, 15.08], [3.7, 5.38, 15.08], [7.19, 7.19, 16.03], [7.19, 2.4, 16.03], [2.4, 2.4, 16.03], [2.4, 7.19, 16.03], [8.49, 4.21, 16.99], [3.7, 0.59, 16.99], [5.89, 5.38, 16.99], [1.09, 9.0, 16.99], [0.59, 6.24, 17.34], [9.0, 1.44, 17.34], [5.38, 8.15, 17.34], [4.21, 3.35, 17.34], [1.44, 3.7, 17.84], [3.35, 5.89, 17.84], [8.15, 8.49, 17.84], [6.24, 1.09, 17.84], [0.0, 4.79, 18.43], [4.79, 4.79, 18.43], [0.0, 0.0, 18.43], [4.79, 0.0, 18.43], [8.15, 5.89, 19.02], [6.24, 3.7, 19.02], [1.44, 1.09, 19.02], [3.35, 8.49, 19.02], [9.0, 3.35, 19.53], [0.59, 8.15, 19.53], [4.21, 1.44, 19.53], [5.38, 6.24, 19.53], [1.09, 5.38, 19.87], [5.89, 9.0, 19.87], [3.7, 4.21, 19.87], [8.49, 0.59, 19.87], [2.45, 2.4, 20.94], [2.5, 7.08, 20.77], [7.21, 7.13, 20.82], [7.22, 2.48, 20.81], [3.75, 9.02, 21.58], [8.54, 5.48, 22.16], [0.97, 0.68, 21.81], [6.17, 4.41, 22.07], [5.39, 1.56, 21.99], [4.45, 6.4, 22.19], [0.61, 3.38, 22.24], [8.87, 8.23, 22.11], [6.31, 8.59, 22.55], [8.04, 1.23, 22.7], [3.62, 3.84, 22.8], [1.56, 5.89, 22.68], [4.82, 0.06, 23.01], [9.44, 0.06, 23.22], [4.98, 5.05, 23.41], [0.18, 4.8, 23.42], [3.27, 1.14, 23.46], [1.28, 8.49, 23.76], [6.29, 6.14, 24.3], [8.45, 3.75, 24.31], [4.15, 8.25, 24.12], [5.57, 3.62, 24.58], [9.35, 6.19, 24.7], [0.54, 1.4, 24.4], [5.7, 0.73, 24.57], [1.46, 4.15, 24.71], [8.36, 9.02, 24.69], [3.75, 5.62, 24.77], [3.29, 2.57, 25.41], [2.51, 9.33, 25.58], [0.62, 3.61, 37.56], [1.58, 1.7, 36.04], [0.63, 3.61, 34.45], [1.58, 1.7, 32.9], [0.62, 3.61, 31.35], [1.56, 1.71, 29.79], [0.59, 3.7, 28.24], [1.43, 1.67, 26.93], [1.58, 6.49, 37.56], [2.54, 4.57, 36.04], [1.58, 6.49, 34.45], [2.54, 4.57, 32.9], [1.58, 6.49, 31.35], [2.56, 4.57, 29.82], [1.58, 6.48, 28.33], [2.56, 4.68, 26.8], [2.54, 9.37, 37.56], [3.5, 7.45, 36.04], [2.54, 9.37, 34.45], [3.5, 7.45, 32.9], [2.54, 9.37, 31.35], [3.55, 7.42, 29.81], [2.59, 9.34, 28.33], [3.52, 7.32, 26.86], [7.33, 4.57, 37.56], [8.29, 2.66, 36.04], [7.34, 4.57, 34.45], [8.29, 2.65, 32.9], [7.34, 4.57, 31.35], [8.3, 2.71, 29.83], [7.34, 4.59, 28.15], [8.34, 2.67, 26.71], [8.29, 7.45, 37.56], [9.25, 5.53, 36.04], [8.3, 7.45, 34.45], [9.25, 5.53, 32.9], [8.29, 7.45, 31.35], [9.21, 5.55, 29.82], [8.19, 7.46, 28.26], [9.25, 5.66, 26.76], [9.25, 0.74, 37.56], [0.62, 8.41, 36.04], [9.25, 0.74, 34.45], [0.62, 8.41, 32.9], [9.25, 0.74, 31.35], [0.59, 8.41, 29.81], [9.15, 0.74, 28.31], [0.56, 8.39, 26.96], [4.46, 5.53, 37.56], [5.42, 3.61, 36.04], [4.46, 5.53, 34.45], [5.42, 3.61, 32.9], [4.46, 5.53, 31.35], [5.45, 3.58, 29.8], [4.56, 5.47, 28.25], [5.46, 3.51, 26.75], [5.42, 8.41, 37.56], [6.38, 6.49, 36.04], [5.42, 8.41, 34.45], [6.38, 6.49, 32.9], [5.42, 8.41, 31.35], [6.37, 6.47, 29.84], [5.47, 8.38, 28.18], [6.38, 6.5, 26.62], [6.37, 1.7, 37.56], [7.33, 9.37, 36.04], [6.38, 1.7, 34.45], [7.34, 9.37, 32.9], [6.38, 1.7, 31.35], [7.3, 9.35, 29.86], [6.46, 1.68, 28.25], [7.35, 9.37, 26.65], [3.5, 2.65, 37.56], [4.46, 0.74, 36.04], [3.5, 2.65, 34.45], [4.46, 0.74, 32.9], [3.5, 2.65, 31.35], [4.5, 0.75, 29.8], [3.48, 2.68, 28.25], [4.56, 0.77, 26.83]], "largest_force_eV_per_A": 0.049}, "notes_on_the_results": {"known_limit": "Against measurements of liquid metals on crystals with a gap, this method's works of separation did worse than predicting no change. They are those of ideal, clean faces, and can be many times the measured ones, above all on diamond, SiC and nitrides. ", "warnings": ["AgSbF₆'s bare levels, and so the dipole, are those of its partly filled plane, and may be far from a real surface's. So may the line-up, where the crystals hardly bond.", "The Fermi level has reached r²SCAN's own conduction band, whose carriers hold it back, so the barriers are less sure. The edges are read just behind the relaxed atoms.", "The joined cell has rearranged, moving an atom of Ag in AgSbF₆ by 2.1 Å, and another search could end elsewhere.", "The calculated cell of CuAu differs in shape from its measured one by over 5%, so the fit and the strains may not be the real crystal's.", "AgSbF₆ relaxed to a volume 6% under that of the measured structure from which it started."]}, "run_times": ["structure search with the learned potential PET-MAD and D3 (208 atoms): 774 s on 16 vCPUs (Intel Xeon).", "r²SCAN+rVV10 potentials and edges of a bulk crystal in our DFT code (32 atoms): 9 s on 16 vCPUs (AMD EPYC).", "HSE06 band edges of a bulk crystal in our DFT code (32 atoms): 10 s on 60 vCPUs (AMD EPYC).", "r²SCAN+rVV10 relaxation of a slab in our DFT code, 5 runs (80 to 208 atoms): 94 to 2,036 s each on 16 vCPUs (Intel Xeon).", "r²SCAN+rVV10 single point of a slab in our DFT code, 2 runs (208 atoms): 465 to 603 s each on 60 vCPUs (AMD EPYC, Intel Xeon).", "r²SCAN+rVV10 single point of a slab in our DFT code, 3 runs (80 to 128 atoms): 103 to 211 s each on 16 vCPUs (AMD EPYC, Intel Xeon)."]}